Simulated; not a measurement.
{"formula": "Zn3In2S6", "space_group": "P3m1", "property": "relaxed structure and ground state", "method": {"name": "revPBE+D3", "program": "dft", "in_general": "The crystal is relaxed with density functional theory in a plane-wave PAW code, using revPBE+D3, with spin. That is revPBE, a GGA functional, with the D3(BJ) correction for dispersion forces. DFT starts from a learned potential's guess (PET-MAD or PET-OMat) where that lies near the starting structure, and from the starting structure too where the guess goes far. A few collinear magnetic orders are tried wherever a moment survives, and the relaxation keeps the starting symmetry unless such an order lowers it. All this is at 0 K, for perfectly ordered crystals, without zero-point energy, spin–orbit coupling or a Hubbard U."}, "structure": {"cell": {"a": 3.845, "c": 18.067}, "sites": [["Zn", "1a", 0, 0, 0], ["Zn", "1a", 0, 0, 0.4207], ["Zn", "1b", "1/3", "2/3", 0.5881], ["In", "1b", "1/3", "2/3", 0.1853], ["In", "1c", "2/3", "1/3", 0.7948], ["S", "1a", 0, 0, 0.2431], ["S", "1a", 0, 0, 0.554], ["S", "1a", 0, 0, 0.8756], ["S", "1b", "1/3", "2/3", 0.0459], ["S", "1b", "1/3", "2/3", 0.3819], ["S", "1b", "1/3", "2/3", 0.7212]], "relaxed_in": "revPBE+D3", "starting_structure": "a calculated one from the Materials Project", "before_relaxation": {"space_group": "P3m1", "cell": {"a": 3.906, "c": 18.784}, "sites": [["Zn", "1a", 0, 0, 0], ["Zn", "1a", 0, 0, 0.4266], ["Zn", "1b", "1/3", "2/3", 0.5981], ["In", "1b", "1/3", "2/3", 0.1764], ["In", "1c", "2/3", "1/3", 0.8028], ["S", "1a", 0, 0, 0.2313], ["S", "1a", 0, 0, 0.5636], ["S", "1a", 0, 0, 0.8804], ["S", "1b", "1/3", "2/3", 0.0429], ["S", "1b", "1/3", "2/3", 0.3894], ["S", "1b", "1/3", "2/3", 0.7323]]}}, "values": {"volume_Å3_per_atom": 21.03, "density_g_per_cm3": 4.44, "formation_energy_eV_per_atom": -0.655, "band_gap_eV": 0.25, "least_direct_gap_eV": 0.25, "magnetic_order": "none"}, "notes_on_the_results": {"notes": ["Relaxed Zn₃In₂S₆: space group P3m1, 11 atoms in the primitive cell, 21.03 Å³ per atom, 4.44 g/cm³", "Neighbours: Zn1, Zn2 and Zn3 have 4 S at 2.25 to 2.41 Å [ZnS₄ tetrahedron, angles 106 to 113°]. In1 has 4 S (3 at 2.45 and 1 at 2.52 Å) [InS₄ tetrahedron, angles 103 to 115°]. In2 has 6 S (3 at 2.59 and 3 at 2.66 Å) [InS₆ octahedron, angles 86 to 96°]. S1 has 3 In at 2.45 Å. S2 has 4 Zn (3 at 2.30 and 1 at 2.41 Å). S3 and S6 have 1 Zn at 2.25 to 2.40 Å and 3 In at 2.59 to 2.66 Å. S4 has 3 Zn at 2.37 Å and 1 In at 2.52 Å. S5 has 3 Zn at 2.33 Å. The shortest Zn–Zn distance is 3.75 Å and In–In 3.85 Å.", "The strongest bonds, judged by their lengths, form layers, and the shortest contact between those is Zn–S at 3.21 Å.", "DFT ends in this structure both from the starting structure and from a learned potential's guess.", "Formation energy: −0.655 eV per atom, from hcp Zn (space group P6_3/mmc), fcc In (space group Fm-3m, not its usual form) and orthorhombic S₈ (space group Fddd).", "Magnetism: no moments survive from a start with parallel spins.", "Band gap (revPBE+D3): 0.25 eV, direct, at Γ. The valence bands are as high at A, to within 0.01 eV."]}, "run_times": {"this_calculation": ["revPBE+D3 single point, 6 runs (11 atoms): from 9 s (98 k-points, light settings) to 18 s (200 k-points) on 4 vCPUs (Intel Xeon), summing to 82 s.", "revPBE+D3 relaxation, 3 runs (11 atoms): from 17 s (200 k-points, 2 steps) to 35 s (200 k-points, 7 steps) on 4 vCPUs (Intel Xeon), summing to 74 s.", "revPBE+D3 single point with band energies, 2 runs (11 atoms, 144 k-points): 15 s (bands at 12 k-points) and 27 s (bands at 79 k-points) on 4 vCPUs (Intel Xeon).", "s-dftd3, D3 dispersion energies at several volumes (11 atoms): 1 s on 4 vCPUs (AMD EPYC).", "Together these used 13 vCPU-minutes."]}}